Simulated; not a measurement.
{"material": "TiGe₂ on AlGaN₂(0001)", "family": "contacts to nitride semiconductors", "design": {"semiconductor": "AlGaN2", "face": "(0001)", "contact": "TiGe2"}, "name": "TiGe₂ on AlGaN₂(0001)", "semiconductor": "AlGaN2", "semiconductor_face": "(0001)", "contact": "TiGe2", "contact_structure": "C54", "contact_space_group": "Fddd", "spin": "none, so any magnetic order is left out", "terminating_element": null, "segregated_element": null, "method": "Periodic cells of alternating semiconductor and contact, each with two interfaces and its own orientation of the contact, which takes the strain. The learned potential PET-MAD chose each cell's endings and arrangement. Our DFT code then relaxed all but the semiconductor's middle in r²SCAN (PAW, 480 eV). A barrier joins r²SCAN's Fermi level to the bulk's HSE06 band edges through the electrostatic potential in that middle, with spin–orbit coupling in the valence edge. It is the named face's, and the interface energy is the mean of that face's and the opposite one's. The interface energy is against the bulk semiconductor and the strained contact, whose strain energy is the learned potential's, at the chemical potentials given, which are in the middle of any range that is left free, and against the pure element for any added atoms. That with no reservoir has each cell at the potentials that favour it least, of those that the two crystals allow with the difference between the two mixed elements held as given. A relaxation has settled once its forces are under 0.12 eV/Å and the next step promises under 0.03 eV, or once they are under 0.35 eV/Å and two steps have gained under 0.03 eV.", "check_against_measurements": {"summary": "This method failed its comparison with measurements on such contacts. Against published electron barriers of 13 contacts on GaN and AlN, it was 1.16 eV off (root mean square), though studies of n-type and p-type layers differ by more than that among themselves. Within one study, the difference between two contacts was 1.00 eV off, which is worse than the 0.42 eV of predicting none. AlGaN₂, BN, most compounds and interface energies are unchecked. That comparison came before the search was made to favour stoichiometric faces, and a rerun of most of its cases was still worse than predicting none. The calculated gaps of GaN and AlN are 3.15 and 5.61 eV, against a measured 3.43 (Liu et al., MRS Proceedings) and 6.02 (Physical Review B 82, 075208, 2010). So these values are this method's, and aren't known to be a real contact's.", "properties": {}}, "notes": ["across this face the ordered alloy is a stack of pure planes, and each face is tried with only three of its four endings, so which parent compound's layer the contact meets, and a surplus of up to a plane, needn't be a preference", "on this polar face the barrier is rough, as the potential's slope in the semiconductor's middle is followed in a straight line to the face", "every interface is clean and at 0 K; the search lets the outer 3 to 4 Å of each crystal mix, which for a reactive metal can take up most or all of the contact, as that may be only 11 Å thick", "the search is short and can miss the lowest arrangement, and the barriers have no image lowering or band bending", "the k-mesh is shifted to leave out the zone's centre, so states at a band's very edge aren't sampled; a negative barrier means that the Fermi level lies in the band, and its size is rough", "VASP supplied the band edges' small steps from the k-mesh to the true extrema, and the spin–orbit shift", "the two mixed elements' chemical potentials differ as the energies of formation of AlN and GaN do, or as nearly as the contact allows", "in choosing the cells, any more or less N than a stoichiometric face has was priced at whichever end of the semiconductor's range of chemical potentials favours it least", "AlGaN₂ is an ordered crystal, which stands for the alloy with equal parts", "the search could add or remove outer atoms, so the element that meets the contact needn't be the one that usually ends this face"], "caution": "Some of these results are doubtful; see the notes after them.", "electron_barrier_eV": 1.41, "hole_barrier_eV": 2.77, "hse06_band_gap_eV": 4.18, "interface_energy_J_per_m2": 1.31, "interface_energy_with_no_reservoir_J_per_m2": 1.69, "values_are": "means over the cells", "cells_without_a_result": 0, "barrier_standard_error_eV": 0.27, "barrier_standard_error_is": "from the 0.27 eV by which such a contact's cells usually scatter", "chemical_potentials_against_the_elements_eV": {"Al": -2.6, "Ga": -0.65, "N": -0.65, "Ti": -0.6, "Ge": -0.3}, "cells": [{"contact_face": "(001)", "contact_strains_percent": [-3.5, -4.6], "area_angstrom2": 60.0, "formula": "Al28Ga35Ge33N65Ti19", "electron_barrier_eV": 1.41, "hole_barrier_eV": 2.77, "interface_energy_J_per_m2": 1.31, "rough_electron_barrier_at_the_opposite_face_eV": 1.4, "k_mesh": [4, 4, 1], "largest_force_eV_per_angstrom": 0.092, "relaxation_settled": true, "thickest_mixed_layer_angstrom": 2.5, "contact_atoms": 52, "contact_atoms_over_3.6_angstrom_from_the_semiconductors": 25, "structure_from_the_learned_potential": {"lattice_angstrom": [[-1.573, 8.172, 0.0], [-6.291, -5.448, 0.0], [0.259, -2.942, 37.155]], "species": ["Ge", "Ti", "Ge", "Ti", "Ge", "Ge", "Ge", "Ge", "Ti", "N", "N", "Ti", "Ti", "Ti", "Ge", "Ge", "Ge", "Ge", "N", "N", "N", "N", "N", "N", "N", "Ga", "Ga", "Ga", "Ga", "Ga", "Ga", "Ga", "N", "N", "N", "N", "N", "N", "N", "Al", "Al", "Al", "Al", "Al", "Al", "Al", "N", "N", "N", "N", "N", "N", "N", "Ga", "Ga", "Ga", "Ga", "Ga", "Ga", "Ga", "N", "N", "N", "N", "N", "N", "N", "Al", "Al", "Al", "Al", "Al", "Al", "Al", "N", "N", "N", "N", "N", "N", "N", "Ga", "Ga", "Ga", "Ga", "Ga", "Ga", "Ga", "N", "N", "N", "N", "N", "N", "N", "Al", "Al", "Al", "Al", "Al", "Al", "Al", "N", "N", "N", "N", "N", "N", "N", "Ga", "Ga", "Ga", "Ga", "Ga", "Ga", "Ga", "Al", "N", "N", "N", "N", "N", "N", "N", "Al", "Al", "Al", "Al", "Al", "Al", "N", "N", "N", "Ti", "N", "N", "N", "Ga", "Ga", "Ga", "Ga", "Ga", "Ga", "N", "Ti", "Ge", "Ge", "Ga", "Ge", "Ti", "Ge", "Ti", "Ge", "Ge", "Ti", "Ge", "Ge", "Ge", "Ge", "Ti", "Ge", "Ti", "Ge", "Ge", "Ge", "Ge", "Ge", "Ge", "Ti", "Ti", "Ti", "Ge", "Ge", "Ge", "Ti", "Ti", "Ti", "Ge", "Ge", "Ge"], "cartesian_positions_angstrom": [[-5.962, 0.4, -15.317], [-3.46, -0.417, -15.07], [-3.99, 2.325, -15.151], [-1.798, 4.21, -15.069], [-4.471, 5.004, -15.057], [-2.439, 6.922, -15.066], [-5.568, -2.381, -15.011], [-1.573, 1.463, -14.942], [-6.55, 3.051, -14.918], [-1.584, 4.457, -13.043], [-6.249, 2.207, -12.981], [-3.256, 5.553, -12.704], [-0.969, 2.646, -12.647], [-6.296, 0.208, -12.665], [-3.431, -0.332, -12.446], [-0.27, -0.151, -12.415], [-4.669, 3.114, -12.393], [-4.591, -2.611, -12.283], [-1.518, 2.688, -10.662], [-3.169, 5.44, -10.62], [-6.287, 0.032, -10.628], [-3.168, -0.013, -10.536], [-4.721, 2.746, -10.473], [-1.581, 8.152, -10.444], [-4.711, -2.715, -10.329], [-1.578, 4.531, -9.97], [-3.107, 1.829, -9.922], [-1.59, -0.948, -9.846], [-6.289, 1.814, -9.843], [-6.299, -3.654, -9.803], [-4.763, -0.869, -9.806], [-4.679, 4.56, -9.773], [-1.571, 4.537, -7.978], [-3.133, 1.814, -7.952], [-1.583, -0.918, -7.904], [-6.289, 1.812, -7.9], [-4.726, -0.89, -7.878], [-6.299, -3.635, -7.873], [-4.704, 4.537, -7.854], [-1.578, 2.733, -7.326], [-4.708, 2.711, -7.313], [-4.719, -2.72, -7.302], [-6.307, -0.001, -7.312], [-0.005, -0.006, -7.307], [-3.129, 5.442, -7.306], [-3.144, 0.009, -7.311], [-4.718, -2.721, -5.424], [-6.3, -0.002, -5.434], [-3.144, 0.005, -5.433], [-4.716, 2.717, -5.433], [-0.002, -0.001, -5.43], [-1.579, 2.731, -5.442], [-3.138, 5.448, -5.43], [-6.295, -3.629, -4.756], [-1.574, 4.539, -4.746], [-4.72, -0.904, -4.754], [-6.292, 1.815, -4.753], [-1.573, -0.908, -4.751], [-3.144, 1.818, -4.75], [-4.717, 4.538, -4.756], [-6.291, -3.632, -2.798], [-1.573, 4.54, -2.798], [-4.718, -0.908, -2.798], [-6.291, 1.816, -2.798], [-1.573, -0.908, -2.798], [-3.145, 1.816, -2.798], [-4.718, 4.54, -2.798], [-4.718, -2.724, -2.226], [-6.291, 0.0, -2.226], [-3.145, 0.0, -2.226], [-4.718, 2.724, -2.226], [0.0, 0.0, -2.226], [-1.573, 2.724, -2.226], [-3.145, 5.448, -2.226], [-4.718, -2.724, -0.334], [-6.291, 0.0, -0.334], [-3.145, 0.0, -0.334], [-4.718, 2.724, -0.334], [0.0, 0.0, -0.334], [-1.573, 2.724, -0.334], [-3.145, 5.448, -0.334], [-6.291, -3.632, 0.334], [-1.573, 4.54, 0.334], [-4.718, -0.908, 0.334], [-6.291, 1.816, 0.334], [-1.573, -0.908, 0.334], [-3.145, 1.816, 0.334], [-4.718, 4.54, 0.334], [-6.291, -3.632, 2.3], [-1.573, 4.54, 2.3], [-4.718, -0.908, 2.3], [-6.291, 1.816, 2.3], [-1.573, -0.908, 2.3], [-3.145, 1.816, 2.3], [-4.718, 4.54, 2.3], [-4.718, -2.724, 2.872], [-6.291, 0.0, 2.872], [-3.145, 0.0, 2.872], [-4.718, 2.724, 2.872], [0.0, 0.0, 2.872], [-1.573, 2.724, 2.872], [-3.145, 5.448, 2.872], [-4.719, -2.721, 4.774], [-6.29, 0.0, 4.776], [-3.153, -0.002, 4.776], [-4.72, 2.73, 4.775], [-0.0, 0.002, 4.775], [-1.571, 2.724, 4.775], [-3.149, 5.446, 4.776], [-6.287, -3.628, 5.424], [-1.572, 4.542, 5.419], [-4.723, -0.912, 5.431], [-6.29, 1.816, 5.417], [-1.574, -0.907, 5.414], [-3.146, 1.818, 5.413], [-4.726, 4.546, 5.423], [-4.731, -2.726, 7.993], [-6.28, -3.627, 7.406], [-1.571, -0.91, 7.39], [-3.144, 1.817, 7.385], [-6.282, 1.816, 7.396], [-1.57, 4.548, 7.4], [-4.726, -0.92, 7.427], [-4.733, 4.548, 7.421], [-4.71, 2.721, 7.928], [-7.86, 2.726, 7.934], [-3.144, 5.449, 7.929], [-3.144, 0.001, 7.932], [-1.569, 2.725, 7.942], [-6.294, 0.008, 7.957], [-7.859, 2.71, 9.822], [-1.562, 2.733, 9.825], [-3.143, -0.012, 9.825], [-4.676, 4.502, 10.61], [-4.699, 2.738, 9.852], [-3.17, 5.419, 9.855], [-6.293, 0.026, 9.89], [-6.3, 1.847, 10.551], [-1.568, -0.893, 10.507], [-3.08, 1.788, 10.566], [-1.553, 4.522, 10.569], [-4.71, -0.848, 10.568], [-6.378, -3.698, 10.638], [-4.704, -2.739, 10.006], [-5.222, -2.53, 12.898], [-1.513, 3.718, 13.018], [-2.429, 6.78, 12.944], [-4.134, 2.089, 12.967], [-6.833, 3.058, 13.01], [-6.31, 0.332, 13.061], [-3.695, -0.44, 12.993], [-1.579, 1.151, 13.163], [-4.202, 4.782, 13.217], [-6.054, -1.216, 15.205], [-2.412, 5.259, 15.224], [-6.552, 1.645, 15.3], [-3.529, -2.017, 15.264], [-1.374, -0.268, 15.325], [-1.873, 2.542, 15.378], [-3.967, 0.716, 15.346], [-4.512, 3.337, 15.384], [-5.533, -3.857, 15.433], [-2.663, 0.261, 17.563], [-7.352, -0.614, 17.525], [-5.758, 3.872, 17.609], [-6.873, -3.391, 17.611], [-5.312, 1.135, 17.578], [-3.701, 5.675, 17.544], [-4.767, -1.568, 17.588], [-3.171, 2.985, 17.628], [-7.896, 2.066, 17.568], [-2.935, 1.617, 19.853], [-7.68, 0.694, 19.91], [-4.421, -2.944, 19.768], [-7.136, -2.002, 19.783], [-5.54, 2.497, 19.851], [-2.376, -1.093, 19.768], [-5.031, -0.196, 19.813], [-3.424, 4.366, 19.845], [-6.555, -4.768, 19.842]]}, "structure_relaxed_in_r2scan": {"lattice_angstrom": [[-1.573, 8.172, 0.0], [-6.291, -5.448, 0.0], [0.268, -2.897, 37.227]], "species": ["Ge", "Ti", "Ge", "Ti", "Ge", "Ge", "Ge", "Ge", "Ti", "N", "N", "Ti", "Ti", "Ti", "Ge", "Ge", "Ge", "Ge", "N", "N", "N", "N", "N", "N", "N", "Ga", "Ga", "Ga", "Ga", "Ga", "Ga", "Ga", "N", "N", "N", "N", "N", "N", "N", "Al", "Al", "Al", "Al", "Al", "Al", "Al", "N", "N", "N", "N", "N", "N", "N", "Ga", "Ga", "Ga", "Ga", "Ga", "Ga", "Ga", "N", "N", "N", "N", "N", "N", "N", "Al", "Al", "Al", "Al", "Al", "Al", "Al", "N", "N", "N", "N", "N", "N", "N", "Ga", "Ga", "Ga", "Ga", "Ga", "Ga", "Ga", "N", "N", "N", "N", "N", "N", "N", "Al", "Al", "Al", "Al", "Al", "Al", "Al", "N", "N", "N", "N", "N", "N", "N", "Ga", "Ga", "Ga", "Ga", "Ga", "Ga", "Ga", "Al", "N", "N", "N", "N", "N", "N", "N", "Al", "Al", "Al", "Al", "Al", "Al", "N", "N", "N", "Ti", "N", "N", "N", "Ga", "Ga", "Ga", "Ga", "Ga", "Ga", "N", "Ti", "Ge", "Ge", "Ga", "Ge", "Ti", "Ge", "Ti", "Ge", "Ge", "Ti", "Ge", "Ge", "Ge", "Ge", "Ti", "Ge", "Ti", "Ge", "Ge", "Ge", "Ge", "Ge", "Ge", "Ti", "Ti", "Ti", "Ge", "Ge", "Ge", "Ti", "Ti", "Ti", "Ge", "Ge", "Ge"], "cartesian_positions_angstrom": [[-6.033, 0.366, -15.306], [-3.547, -0.494, -15.023], [-4.004, 2.253, -15.187], [-1.861, 4.153, -15.068], [-4.523, 4.996, -15.009], [-2.478, 6.852, -15.054], [-5.648, -2.483, -15.078], [-1.579, 1.38, -14.949], [-6.588, 3.009, -14.875], [-1.56, 4.457, -13.067], [-6.24, 2.202, -12.981], [-3.249, 5.57, -12.758], [-0.983, 2.639, -12.721], [-6.362, 0.228, -12.612], [-3.394, -0.309, -12.426], [-0.236, -0.181, -12.395], [-4.616, 3.055, -12.392], [-4.653, -2.593, -12.276], [-1.524, 2.686, -10.653], [-3.167, 5.448, -10.596], [-6.274, 0.036, -10.597], [-3.169, -0.018, -10.515], [-4.723, 2.75, -10.458], [-1.579, 8.162, -10.431], [-4.711, -2.704, -10.314], [-1.584, 4.526, -9.989], [-3.103, 1.833, -9.924], [-1.582, -0.953, -9.846], [-6.287, 1.822, -9.837], [-6.308, -3.636, -9.821], [-4.758, -0.869, -9.79], [-4.677, 4.571, -9.791], [-1.568, 4.538, -7.961], [-3.132, 1.815, -7.936], [-1.582, -0.914, -7.888], [-6.29, 1.814, -7.882], [-4.724, -0.886, -7.854], [-6.298, -3.633, -7.867], [-4.703, 4.539, -7.848], [-1.574, 2.735, -7.33], [-4.706, 2.715, -7.319], [-4.717, -2.722, -7.31], [-6.309, 0.0, -7.311], [-0.004, -0.001, -7.312], [-3.128, 5.442, -7.313], [-3.141, 0.012, -7.31], [-4.716, -2.722, -5.419], [-6.298, -0.001, -5.421], [-3.142, 0.005, -5.421], [-4.714, 2.718, -5.426], [0.0, 0.0, -5.422], [-1.577, 2.73, -5.433], [-3.137, 5.448, -5.422], [-6.293, -3.629, -4.763], [-1.573, 4.539, -4.752], [-4.718, -0.905, -4.761], [-6.29, 1.816, -4.76], [-1.571, -0.908, -4.758], [-3.142, 1.819, -4.756], [-4.715, 4.538, -4.764], [-6.291, -3.632, -2.798], [-1.573, 4.54, -2.798], [-4.718, -0.908, -2.798], [-6.291, 1.816, -2.798], [-1.573, -0.908, -2.798], [-3.145, 1.816, -2.798], [-4.718, 4.54, -2.798], [-4.718, -2.724, -2.226], [-6.291, 0.0, -2.226], [-3.145, 0.0, -2.226], [-4.718, 2.724, -2.226], [0.0, 0.0, -2.226], [-1.573, 2.724, -2.226], [-3.145, 5.448, -2.226], [-4.718, -2.724, -0.334], [-6.291, 0.0, -0.334], [-3.145, 0.0, -0.334], [-4.718, 2.724, -0.334], [0.0, 0.0, -0.334], [-1.573, 2.724, -0.334], [-3.145, 5.448, -0.334], [-6.291, -3.632, 0.334], [-1.573, 4.54, 0.334], [-4.718, -0.908, 0.334], [-6.291, 1.816, 0.334], [-1.573, -0.908, 0.334], [-3.145, 1.816, 0.334], [-4.718, 4.54, 0.334], [-6.291, -3.632, 2.3], [-1.573, 4.54, 2.3], [-4.718, -0.908, 2.3], [-6.291, 1.816, 2.3], [-1.573, -0.908, 2.3], [-3.145, 1.816, 2.3], [-4.718, 4.54, 2.3], [-4.718, -2.724, 2.872], [-6.291, 0.0, 2.872], [-3.145, 0.0, 2.872], [-4.718, 2.724, 2.872], [0.0, 0.0, 2.872], [-1.573, 2.724, 2.872], [-3.145, 5.448, 2.872], [-4.714, -2.727, 4.764], [-6.284, -0.004, 4.765], [-3.144, -0.003, 4.767], [-4.712, 2.724, 4.765], [0.006, 0.0, 4.766], [-1.567, 2.718, 4.765], [-3.147, 5.444, 4.768], [-6.283, -3.631, 5.431], [-1.568, 4.535, 5.416], [-4.713, -0.916, 5.43], [-6.283, 1.814, 5.42], [-1.567, -0.909, 5.42], [-3.141, 1.814, 5.425], [-4.722, 4.537, 5.431], [-4.719, -2.727, 8.001], [-6.276, -3.629, 7.396], [-1.558, -0.912, 7.38], [-3.134, 1.81, 7.387], [-6.272, 1.813, 7.378], [-1.563, 4.535, 7.373], [-4.707, -0.923, 7.399], [-4.722, 4.533, 7.408], [-4.703, 2.707, 7.966], [-7.843, 2.723, 7.952], [-3.13, 5.441, 7.928], [-3.132, -0.007, 7.957], [-1.563, 2.722, 7.967], [-6.282, -0.002, 7.942], [-7.824, 2.724, 9.825], [-1.555, 2.738, 9.843], [-3.119, -0.021, 9.844], [-4.652, 4.52, 10.551], [-4.684, 2.714, 9.88], [-3.134, 5.426, 9.823], [-6.27, 0.004, 9.824], [-6.292, 1.802, 10.598], [-1.524, -0.899, 10.519], [-3.061, 1.78, 10.625], [-1.52, 4.546, 10.596], [-4.711, -0.85, 10.588], [-6.341, -3.677, 10.666], [-4.685, -2.735, 9.967], [-5.242, -2.508, 12.975], [-1.469, 3.73, 13.063], [-2.403, 6.835, 12.912], [-4.072, 2.193, 13.046], [-6.774, 3.106, 13.082], [-6.339, 0.369, 13.112], [-3.748, -0.349, 13.03], [-1.529, 1.172, 13.227], [-4.171, 4.904, 13.079], [-6.07, -1.181, 15.281], [-2.436, 5.276, 15.157], [-6.57, 1.675, 15.341], [-3.562, -2.072, 15.28], [-1.427, -0.291, 15.36], [-1.967, 2.547, 15.432], [-4.005, 0.714, 15.394], [-4.552, 3.404, 15.45], [-5.609, -3.847, 15.485], [-2.69, 0.257, 17.607], [-7.414, -0.603, 17.536], [-5.798, 3.866, 17.676], [-6.914, -3.384, 17.658], [-5.343, 1.14, 17.626], [-3.733, 5.647, 17.549], [-4.804, -1.563, 17.632], [-3.222, 2.987, 17.704], [-7.932, 2.054, 17.613], [-2.984, 1.612, 19.93], [-7.716, 0.691, 19.954], [-4.483, -2.938, 19.845], [-7.181, -1.989, 19.837], [-5.573, 2.492, 19.932], [-2.413, -1.12, 19.812], [-5.054, -0.204, 19.882], [-3.465, 4.363, 19.95], [-6.603, -4.786, 19.897]]}}], "notes_on_the_results": {"notes": ["in its cell the two crystals have mixed, so the interface isn't abrupt: the barrier there is that of the mixed layer found, and not of the contact's own crystal and face, and the interface energy includes the heat of that reaction, as far as this thin cell and short search let it go", "the search could add or remove atoms at the chemical potentials given, as if from a reservoir, and the interface energy includes what that gained; had the two crystals been their only source, with pure elements left over or the alloy's proportions shifted, the same cells would give 1.69 J/m², or less if those elements reacted in turn"]}, "run_times": ["structure search with the learned potential PET-MAD, 2 runs (175 to 180 atoms): 646 to 1,149 s each on 16 vCPUs (AMD EPYC, Intel Xeon).", "r²SCAN relaxation in our DFT code (180 atoms): 270 s on 16 vCPUs (AMD EPYC).", "r²SCAN single point in our DFT code (180 atoms): 942 s on 16 vCPUs (AMD EPYC)."]}